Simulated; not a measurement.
{"formula": "K3Ag2CrF9", "space_group": "P-3m1", "property": "electric field gradients and quadrupole couplings", "method": {"name": "r²SCAN+U (U = 1 eV on Cr)", "program": "dft", "known_error": "In our tests on 74 crystals, none a known magnet or with a U, 83 quadrupole couplings lay typically 10% from the measured ones, but small ones can be far off, and in four salts with nearly degenerate d orbitals Fe's Mössbauer splittings were mostly 1.6 to 3 times too large."}, "notes": ["The gradients are for atoms at rest. Vzz is the tensor's principal value of largest size. A coupling is the size of eQVzz/h, for the isotope's tabulated quadrupole moment Q (Stone, IAEA, INDC(NDS)-0833, 2021). A site's number counts its element's sites in the structure's order.", "The gradients are those of the magnetic state, whose order, uneven filling of the orbitals or slight distortion can give a site a gradient or an asymmetry that the structure's symmetry forbids. Where it makes a site's atoms differ, the largest is given. An NQR line leaves out the hyperfine field of that order, which would split it.", "The remaining notes are on the crystal's structure and ground state.", "r²SCAN+U can choose the wrong magnetic order, or give one to a crystal that really has none."], "caution": "Some of these results are doubtful; see the notes after them.", "structure": {"cell": {"a": 6.057, "c": 7.396}, "sites": [["K", "1a", 0, 0, 0], ["K", "2d", "1/3", "2/3", 0.302], ["Ag", "2d", "1/3", "2/3", 0.8185], ["Cr", "1b", 0, 0, 0.5], ["F", "3e", 0.5, 0, 0], ["F", "6i", 0.1487, 0.8513, 0.6494]], "relaxed_in": "r²SCAN+U (U = 1 eV on Cr)", "starting_structure": "a calculated one from the Alexandria database"}, "values": {"sites": {"K1": {"Vzz_1e21_V_per_m2": 0.18, "asymmetry": 0.0, "Vzz_axis": "along c", "isotope": "39K", "quadrupole_coupling_size_MHz": 0.268, "highest_NQR_line_MHz": 0.134}, "K2": {"Vzz_1e21_V_per_m2": -0.41, "asymmetry": 0.0, "Vzz_axis": "along c", "isotope": "39K", "quadrupole_coupling_size_MHz": 0.603, "highest_NQR_line_MHz": 0.301}, "Ag": {"Vzz_1e21_V_per_m2": 0.0}, "Cr": {"Vzz_1e21_V_per_m2": -0.03}, "F1": {"Vzz_1e21_V_per_m2": 11.3, "asymmetry": 0.0}, "F2": {"Vzz_1e21_V_per_m2": 9.95, "asymmetry": 0.01}}}, "ground_state": {"method": "r²SCAN+U", "program": "dft", "energy_above_hull_meV_per_atom": 22, "magnetic_order": "ferromagnetic"}, "notes_on_the_results": {"notes": ["At Ag, Vzz is under 0.005 in size, and is counted as zero.", "At Cr, F1 and F2, a coarser mesh of k-points may change the gradient by up to a quarter, or by 0.04 × 10²¹ V/m² where it is small.", "At Cr the asymmetry comes out as 0.00, and 53Cr's coupling and highest NQR line as 0.117 and 0.058 MHz. Only Vzz is given as a value, and it shows only that the gradient is near zero, since in a metal so small a one may be mostly the k-mesh's noise.", "The remaining notes are on the crystal's structure and ground state.", "The Cr ions lie on a symmetry axis and, by a rough count from the net moment, may have their d level partly filled. Uniform strains that split it led to no clearly lower state, but no run started from a Jahn–Teller distortion that alternates from ion to ion. So r²SCAN+U could have missed a gap that needs such a distortion, or an order of the orbitals or charges.", "The electrons with a U may settle in several states, and this is the lowest that a search found in this cell.", "The ground state's Fermi level lies about 0.2 eV below a gap of about 2.7 eV, with 1 hole between them for every 15 atoms.", "The crystal comes out as a metal with its U, which suits insulators: a U favours moments, and an order of charges or orbitals that would open a gap can be missed."]}, "run_times": {"this_property": ["r²SCAN+U single point with electric field gradients, 2 runs (15 atoms, spin-polarised): 31 s (972 k-points) and 40 s (448 k-points) on 16 vCPUs."]}}